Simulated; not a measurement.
{"formula": "Mg", "space_group": "I4/mmm", "property": "orbital make-up of the electronic states", "method": {"name": "r²SCAN, with Löwdin's projections of the states", "program": "our DFT code", "known_error": "In our tests on 61 crystals, our DFT code and VASP agreed within 0.05 eV on a centre and 1 point on a share nine times in ten, but another choice of orbitals often changes a share by 10 to 60% of itself, and typically moves a centre by 0.1 eV, or by 0.3 for an early metal's d and 0.7 for a metal's p."}, "notes": ["Densities of states are of both spins, and are converged to about 5%, except beside narrow peaks and in dips. Those at the Fermi level are averaged over about 0.1 eV, so beside a steep edge they take in its tail.", "The remaining notes are on the crystal's structure and ground state.", "A real form can lie above another if it is made at high pressure or temperature. DFT can also misrank two forms, as r²SCAN puts rutile above anatase, and hcp Co above bcc."], "structure": {"cell": {"a": 3.614, "c": 3.448}, "sites": [["Mg", "2a", 0, 0, 0]], "relaxed_in": "r²SCAN", "starting_structure": "a calculated one from the Materials Project"}, "values": {"states_at_the_fermi_level_per_eV_per_atom": 0.39, "mean_states_per_eV_per_atom_in_ranges_from_the_fermi_level": {"−1.5 to 0 eV": 0.35, "−0.3 to 0 eV": 0.37, "0 to 0.3 eV": 0.38, "0 to 1.5 eV": 0.44}}, "ground_state": {"method": "r²SCAN", "program": "our DFT code", "energy_above_hull_meV_per_atom": 27, "magnetic_order": "none"}, "notes_on_the_results": {"notes": ["This analysis names no shell of its elements.", "Within 1.5 eV of the Fermi level the density of states, per eV and atom and averaged over about 0.1 eV, is highest (0.49) at +0.60 eV. Within 1.5 eV of the Fermi level it is lowest (0.32) at −0.80 eV.", "The remaining notes are on the crystal's structure and ground state.", "Another structure of this formula, a measured one (COD 9012001) in space group P6_3/mmc, lies 27 meV per atom below the crystal."]}, "run_times": {"this_property": ["Our DFT code, r²SCAN single point with density of states (1 atom, 14×14×14 k-mesh, 26×26×26 k-mesh for the density of states): 4 s on 4 vCPUs (AMD EPYC)."]}}